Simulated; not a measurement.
{"formula": "SnGeTe2", "space_group": "R3m", "property": "point defect", "of": {"defect": "interstitial Ge"}, "method": {"name": "HSE06 supercell at one k-point, with the atoms held where r²SCAN+rVV10 left them after a search in PBEsol, and corrected for its size", "program": "VASP 6.6.1, with our DFT code for the band gap and the permittivities, and pydefect 0.10.1 for the correction", "known_error": "This sort of defect wasn't checked systematically, but donors' levels deeper than 0.1 eV were 0.3 eV from measured ones on average, and anion vacancies' 0.5 eV."}, "notes": ["Charges from +4 to 0 were calculated, in a supercell of 48 atoms whose images lie 12.0 Å apart. There, at one mean-value k-point, away from Γ, VASP relaxed 18 defect structures with PBEsol, and then, with r²SCAN+rVV10, the best at each charge that the defect held. A relaxation stops, often at its first step in the second functional, once it is predicted to gain under 4 meV more in the first or 8 meV in the second, and that gain is counted. One that runs out of steps may have up to 50 meV left. The size correction (after Kumagai and Oba) uses a static permittivity of 23 to 30 by axis.", "Only its likeliest places were calculated, so a lower one may have been missed. Only the nearest neighbours are listed, so longer bonds may be left out.", "The remaining notes are on the crystal's structure and ground state.", "With spin–orbit coupling a gap in r²SCAN+rVV10 is usually too narrow, so it needn't be nearer the real one than the gap without."], "caution": "Some of these results are doubtful; see the notes after them.", "structure": {"cell": {"a": 4.184, "c": 24.708}, "sites": [["Sn", "3a", 0, 0, 0], ["Ge", "3a", 0, 0, 0.1752], ["Te", "3a", 0, 0, 0.5974], ["Te", "3a", 0, 0, 0.7841]], "relaxed_in": "r²SCAN+rVV10", "starting_structure": "a calculated one from the Alexandria database"}, "values": {"host_band_gap_eV": 0.28, "stable_charges": [0], "further_charges_may_be_stable": true, "transition_levels": []}, "ground_state": {"method": "r²SCAN+rVV10", "program": "our DFT code", "energy_above_hull_meV_per_atom": 63, "magnetic_order": "none"}, "notes_on_the_results": {"notes": ["VASP then ran HSE06 on one of the defect's structures and on the perfect cell, with the atoms held. Those are the states that were stable in r²SCAN or might become so, and the hybrid hasn't tested any other charge. The valence-band top is the perfect cell's highest level, moved by r²SCAN's step from its k-point to the true top, and the gap of 0.3 eV is HSE06's by our DFT code. Spin–orbit coupling is left out, and may narrow that gap by up to a few tenths of an eV.", "The defect is neutral at every Fermi level, with no level found in the gap. No positive state was found to be stable in the gap. No negative state was found to be stable in the gap.", "Counting from the valence-band top, the study from r²SCAN+rVV10's energies, in the same gap, has no level in the gap.", "At a charge of 0, it has 3 Sn at 2.70 to 3.05 Å and 2 Te at 2.75 Å, and one Sn atom has moved 1.5 Å away from it.", "No run was made at a negative charge, since the search stops where PBEsol shows no level of the defect's own for more electrons, so such a state isn't ruled out.", "The remaining notes are on the crystal's structure and ground state.", "Another structure of this formula, one from Alexandria in space group R-3m, lies 27 meV per atom below the crystal.", "In r²SCAN+rVV10, a gap as narrow as this crystal's is often half the real one, or less."]}, "run_times": {"this_property": ["Our DFT code, r²SCAN single point, 2 runs (4 atoms): 3 s (100 k-points) and 6 s (392 k-points) on 4 vCPUs (AMD EPYC).", "Our DFT code, r²SCAN single point with band energies, 6 runs (4 atoms): from 4 s (242 k-points, bands at 9 k-points) to 9 s (242 k-points, bands at 151 k-points) on 4 vCPUs (AMD EPYC), summing to 40 s.", "Our DFT code, HSE06 single point with band energies (4 atoms, 196 k-points, bands at 7 k-points): 1.7 min on 16 vCPUs (AMD EPYC).", "Our DFT code, r²SCAN DFPT Γ-point phonons, permittivity and Born charges with their ground state (4 atoms, 242 k-points, 1,024-point k-mesh for the density and further k-points of its own for the field's response): 35 s on 16 vCPUs (AMD EPYC).", "pydefect, finite-size charge corrections, 15 runs: 2 to 3 s each on 4 vCPUs, summing to 34 s.", "Its runs, timed or not, include those on the perfect crystal, and the semilocal search for the defect's structures."]}}